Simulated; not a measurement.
{"formula": "TlPbGaF6", "space_group": "P312", "property": "refractive index and optical absorption", "method": {"name": "r²SCAN with spin–orbit coupling, by independent particles, with the shift that would give HSE06's gap without the coupling, and without excitons, local fields or phonons", "program": "dft", "known_error": "In our tests it missed 15 measured gaps of compounds of Tl, Pb or Bi by 0.4 eV on average, mostly too low, and eight refractive indices were 4% too high."}, "notes": ["Each transition is smeared by 0.1 eV, which limits how well an onset is placed.", "In our tests on five halides of Tl or Pb, HSE06's gap with the coupling was 0.4 to 1.0 eV narrower than the measured one.", "The remaining notes are on the crystal's structure and ground state.", "Without spin–orbit coupling, the gap in r²SCAN of a halide of Tl or Pb is typically about 10% too narrow.", "With spin–orbit coupling a gap in r²SCAN is usually too narrow, so it needn't be nearer the real one than the gap without."], "structure": {"cell": {"a": 5.987, "c": 5.46}, "sites": [["Tl", "1a", 0, 0, 0], ["Pb", "1d", "1/3", "2/3", 0.5], ["Ga", "1f", "2/3", "1/3", 0.5], ["F", "6l", 0.409, 0.0663, 0.6973]], "relaxed_in": "r²SCAN", "starting_structure": "a calculated one from the Alexandria database"}, "values": {"refractive_index_at_long_wavelengths": 1.64, "electronic_permittivity": 2.68, "refractive_index_at_589_nm": 1.67, "refractive_index_at_589_nm_by_polarisation": {"across c": 1.68, "along c": 1.64}, "birefringence_at_long_wavelengths": 0.034, "birefringence_at_589_nm": 0.034, "abbe_number": 32, "onset_of_direct_absorption_at_1_per_μm_eV": 5.54, "onset_above_band_gap_eV": 0.43, "onset_of_direct_absorption_at_10_per_μm_eV": 5.56, "direct_absorption_at_589_nm_per_μm": 0, "efficiency_of_an_ideal_solar_cell_0.5_μm_thick_by_direct_absorption_percent": 0.0}, "ground_state": {"method": "r²SCAN", "program": "dft", "energy_above_hull_meV_per_atom": 65, "magnetic_order": "none"}, "notes_on_the_results": {"notes": ["Every transition is moved up by 0.93 eV, which without the coupling would make the least direct gap 5.90 eV, as in HSE06. The coupling narrows r²SCAN's least direct gap by 0.36 eV, to 4.62 eV, which the shift makes 5.54 eV. It narrows r²SCAN's band gap by 0.34 eV, and the same change turns the 5.46 eV in HSE06 into 5.12 eV.", "Up to 13 eV, the mean ε₂, smoothed by 0.1 eV, has peaks of 3.0 at 5.8 eV, 2.5 at 6.7 eV, 3.0 at 7.6 eV and 3.1 at 8.2 eV.", "Without the coupling, by the same functional and shift, absorption would reach 1 per μm at 5.90 eV, which is 0.44 eV above its band gap of 5.46 eV; the index at 589 nm would be 1.65; the Abbe number would be 36.4; a film's efficiency would be 0.0%."]}, "run_times": {"this_property": ["r²SCAN single point, 2 runs (9 atoms): 9 s (80 k-points) and 19 s (7×7×7 k-mesh) on 4 vCPUs (Intel Xeon).", "HSE06 single point with band energies (9 atoms, 4×4×4 k-mesh, bands at 4 k-points): 27 s on 16 vCPUs (Intel Xeon).", "r²SCAN+SOC single point with band energies (9 atoms, 80 k-points, with a search for the band edges over many further k-points): 8 s on 16 vCPUs (Intel Xeon).", "r²SCAN+SOC single point with independent-particle optics (9 atoms, 150 k-points, 9,600-point k-mesh for the optics, 150 bands): 12 min on 16 vCPUs (Intel Xeon).", "r²SCAN single point with independent-particle optics (9 atoms, 150 k-points, 9,600-point k-mesh for the optics, 75 bands): 2.6 min on 16 vCPUs (Intel Xeon).", "r²SCAN single point with independent-particle optics (9 atoms, 5×5×5 k-mesh, 75 bands, k·p interpolation between the k-points): 43 s on 4 vCPUs (Intel Xeon).", "Together these used 4.2 vCPU-hours."]}}